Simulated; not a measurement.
{"formula": "ScMn6Ga6", "space_group": "Imm2", "property": "Bader charges", "method": {"name": "r²SCAN, with Bader's analysis of the density", "program": "our DFT code", "known_error": "In our tests on over 100 crystals, our DFT code's and VASP's mean charges of an element differed by 0.01 e in the median, and by about 0.3 e at most, in perchlorates, where our DFT code's match a calculation with all the electrons."}, "notes": ["Sites are numbered by element in the order of the structure's list, and are given only where an element's atoms differ by 0.05 e or more.", "A Bader charge is not an oxidation state: in a salt it's usually smaller, and in an alloy it also counts how the atoms share the space.", "Our own script averages the atoms' charges, and gives any maximum of the density on a bond between two like atoms of a non-metal or metalloid to those atoms.", "Electrons between the atoms, as in an electride, count as an atom's unless the density has a maximum there.", "The remaining notes are on the crystal's structure and ground state.", "r²SCAN can give a metal moments that are too large, or that the real one lacks, and can choose the wrong order.", "r²SCAN's large moments on Mn made several metals' volumes over 5% too large in our tests."], "values": {"mean_charges_e": {"Sc": 1.56, "Mn": 0.14, "Ga": -0.4}, "charges_of_unlike_sites_e": {"Ga1": -0.34, "Ga2": -0.56, "Ga3": -0.3}, "mean_basin_volumes_Å3": {"Sc": 11.9, "Mn": 13.4, "Ga": 17.6}}, "structure": {"cell": {"a": 8.498, "b": 8.988, "c": 5.18}, "sites": [["Sc", "2a", 0, 0, 0], ["Mn", "4c", 0.2466, 0, 0.4975], ["Mn", "8e", 0.2456, 0.2538, 0.7655], ["Ga", "4c", 0.3379, 0, 0.9822], ["Ga", "4d", 0, 0.1659, 0.5087], ["Ga", "4d", 0, 0.3434, 0.0385]], "relaxed_in": "r²SCAN", "starting_structure": "a calculated one from the Alexandria database"}, "ground_state": {"method": "r²SCAN", "program": "our DFT code", "energy_above_hull_meV_per_atom": 27, "magnetic_order": "antiferromagnetic"}, "notes_on_the_results": {"notes": ["The remaining notes are on the crystal's structure and ground state.", "The crystal's relaxation began in space group Immm with 13 atoms in the primitive cell, and didn't keep that symmetry."]}, "run_times": {"this_property": ["Our DFT code, r²SCAN single point with Bader charges (26 atoms, 224 k-points, spin-polarised): 3.0 min on 16 vCPUs (AMD EPYC)."]}}